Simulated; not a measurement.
{"material": "amorphous Al₄₆Ba₃₈Hf₁₆ oxide", "nominal_atomic_percent": {"Al": 19.25, "Ba": 15.9, "Hf": 6.69, "O": 58.16}, "how_its_cells_were_made": "The learned potential PET-MAD-S 1.6 cooled 6 melts of about 104 atoms (starting temperature 3600 to 4300 K) at 79 to 94 K/ps, with its pressure corrected to DFT's, to 45% of their starting temperature, and then to 300 K in a few ps. VASP, in r²SCAN+rVV10 without spin, then relaxed each glass's atoms and volume at 0 K. Springs kept the hot anions from pairing. So fast a quench leaves more disorder than a real glass has, and the composition may really crystallise or unmix.", "cell": "Number 1 of 6. One cell's values scatter about the glass's.", "atoms_in_the_cell": {"Al": 20, "Ba": 16, "Hf": 7, "O": 60}, "structure": {"method": "A learned potential's quench, last relaxed in r²SCAN+rVV10 by our DFT code.", "cubic_cell_side_angstrom": 11.788, "positions_angstrom": {"Al": [[9.35, 5.78, 6.98], [9.44, 2.67, 3.18], [1.9, 1.11, 7.72], [0.11, 5.2, 8.27], [8.75, 5.83, 0.66], [1.83, 7.15, 9.99], [4.8, 7.74, 9.52], [3.86, 8.98, 4.51], [2.48, 10.51, 2.13], [4.26, 2.3, 8.88], [8.99, 11.03, 1.06], [11.38, 4.78, 10.66], [3.37, 5.04, 8.26], [6.68, 3.61, 2.54], [11.43, 10.63, 7.18], [6.84, 9.04, 4.42], [8.91, 3.65, 8.84], [1.8, 2.4, 10.89], [3.45, 7.85, 0.56], [7.65, 6.26, 9.61]], "Ba": [[7.21, 1.81, 11.24], [1.43, 7.08, 5.81], [5.82, 6.6, 6.15], [10.66, 0.82, 9.57], [5.59, 11.19, 7.3], [8.95, 8.86, 6.76], [0.16, 4.53, 2.02], [4.52, 4.84, 0.03], [3.54, 11.45, 10.95], [10.84, 8.8, 2.71], [11.46, 3.41, 5.66], [5.9, 0.3, 2.99], [1.19, 0.07, 4.59], [10.41, 8.45, 10.37], [7.06, 2.71, 5.95], [6.82, 8.5, 1.2]], "Hf": [[3.37, 3.27, 5.66], [3.22, 2.31, 2.11], [11.54, 0.83, 1.34], [9.15, 11.61, 4.5], [2.63, 9.57, 7.9], [2.92, 6.0, 3.18], [8.22, 5.86, 3.65]], "O": [[2.86, 4.33, 2.02], [9.94, 0.31, 0.05], [4.5, 2.14, 7.13], [9.89, 11.52, 2.57], [1.88, 2.07, 6.24], [10.43, 2.46, 1.78], [9.69, 4.32, 3.79], [10.53, 10.74, 5.62], [3.75, 7.2, 4.59], [4.1, 6.89, 1.85], [4.84, 7.76, 11.25], [5.32, 9.68, 3.81], [8.92, 6.73, 8.41], [10.74, 4.07, 9.12], [2.38, 1.94, 9.21], [0.75, 10.94, 2.03], [0.91, 9.52, 6.75], [6.17, 6.88, 8.9], [11.11, 5.83, 6.87], [7.46, 0.29, 5.41], [8.06, 6.91, 11.21], [9.21, 6.75, 2.12], [4.16, 4.84, 6.71], [8.57, 1.98, 9.04], [10.02, 1.68, 4.55], [3.3, 6.7, 8.98], [0.89, 3.83, 11.19], [7.74, 2.27, 3.0], [2.17, 4.61, 4.72], [8.73, 6.49, 5.52], [10.35, 10.2, 8.47], [3.45, 0.21, 2.01], [2.16, 6.91, 11.64], [2.91, 11.49, 7.91], [5.37, 2.86, 1.68], [6.93, 7.42, 3.73], [7.55, 4.81, 1.52], [3.08, 9.51, 0.86], [10.28, 5.27, 0.05], [4.14, 3.98, 9.39], [3.25, 2.32, 0.06], [1.23, 1.94, 2.49], [7.26, 11.27, 0.96], [8.87, 4.12, 7.14], [9.44, 9.38, 0.72], [0.3, 0.45, 7.45], [1.15, 6.8, 3.17], [1.49, 8.75, 9.41], [0.3, 6.2, 9.72], [8.34, 9.79, 3.95], [6.66, 9.05, 6.16], [7.8, 4.53, 9.84], [5.25, 1.13, 9.69], [3.65, 9.16, 6.27], [4.05, 2.3, 4.09], [4.39, 9.35, 8.97], [6.65, 4.57, 4.05], [2.53, 9.82, 3.75], [1.68, 4.75, 7.79], [0.81, 1.03, 11.4]]}}, "density": {"method": "The volume that VASP's r²SCAN+rVV10 gave after the learned potential's quench.", "known_error": "It was 4% from the measured density (root mean square) in 45 oxide glasses and dense films.", "g_per_cm3": 5.01}, "thermal_conductivity": {"method": "Calculated by the harmonic theory of Allen and Feldman, in r²SCAN+rVV10 without spin, by our plane-wave PAW DFT code. That relaxed the cell's atoms again at its volume, to 0.003 eV/Å, and found its force constants by perturbation theory, at 500 eV and Γ. They were interpolated to 4×4×4 wavevectors, with the long-ranged forces of the Born charges. A mode's diffusivity sums its couplings to the others by the heat flux, and we gave that sum's delta function a Gaussian's standard deviation of 1 meV, which is four spacings of the lower half of the modes. The modes have Bose–Einstein statistics, and the structure is frozen at every temperature. Anharmonicity, the long free paths of sound waves, any electrons' heat and a film's interfaces are left out.", "known_error": "It usually reads low, and it failed its check on films. For about 55 bulk oxide glasses at room temperature, it gave a median 0.8 of the measured value, and 0.65 to 1.1 for eight in ten. About a quarter of those were measured as diffusivities, which we multiplied by our own heat capacities. For 19 oxide and nitride films the median was 0.8 too, but that range was 0.5 to 1.6, and it predicted the changes between one laboratory's films no better than assuming none. In–Zn and In–Ga–Zn oxides read 0.45 to 0.75, and no oxide of Hf or Zr could be checked. Other temperatures are nearly unchecked, and the cold values can be much lower still, as Si₃N₄'s was at 100 K.", "at_300_k_w_per_m_k": 0.588, "along_x_y_and_z_at_300_k_w_per_m_k": [0.566, 0.601, 0.597], "by_temperature_w_per_m_k": {"100 K": 0.323, "150 K": 0.427, "200 K": 0.499, "250 K": 0.551, "300 K": 0.588, "400 K": 0.635, "500 K": 0.663, "600 K": 0.679}}, "dielectric_response": {"method": "Perturbation theory in r²SCAN+rVV10 by our DFT code, on a shifted 2×2×2 mesh, with the ions' part from the harmonic modes at Γ. One soft mode can dominate that part in a cell.", "known_error": "These weren't themselves checked against measurements. In 356 oxide cells both constants were a median 2% above those of a method in VASP, whose static constant erred by about 25% against measured oxides. That one was 1.6 to 1.8 times too high for five of nine films with much La or Zr, and only 0.4 to 0.6 of the four highest measured constants, those of Nb₂O₅, SrTa₂O₆, LaLuO₃ and a bismuth borate.", "electronic_dielectric_constant": 3.13, "static_dielectric_constant": 12.8, "mean_born_charges_e": {"Al": 2.58, "Ba": 2.64, "Hf": 4.33, "O": -2.07}}, "run_times": ["r²SCAN+rVV10 relaxation, perturbation theory with a field and Allen–Feldman sums in our DFT code (103 atoms): 715 s on 16 vCPUs (AMD EPYC)."]}